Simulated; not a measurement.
{"subject": "Segregation of Cl in place of W to the coincidence interface of tetragonal WSi2(110) with N-terminated TiN(111)", "series": ["Guests in place of W at the coincidence interface of tetragonal WSi2(110) with N-terminated TiN(111), in which the guest changes", "Cl in place of W at the interfaces of WSi2 (C11b), in which the other material or the faces that meet changes"], "method": "Plane-wave PAW r²SCAN, at a cutoff of 510 eV, with no spin–orbit coupling, zero-point energy or entropy. The periodic cell has 141 sites and one guest for every 0.71 nm² of the interface, 9.0 Å from its images. Its size is fixed, and its second interface, whose atoms are held, is 14.3 Å away across the WSi2. The learned potential PET-MAD proposed forms at the interface from 41 starts. r²SCAN relaxed 3 of those forms, mostly the likeliest to be lowest. The perfect crystal, in a cell of 81 sites, was searched likewise. Throughout, the perfect crystal included, the guest replaces one W atom. It may prefer another sort of site, which isn't compared here. A guest beside a vacancy wasn't tried, and a large one may lie lower there. Nor was it tried on the sites of the TiN or inside that, where it may lie lower. Relaxations ran to 0.015 eV/Å, looser than the program's default, on 6 k-points with a Gaussian smearing of 0.25 eV. Each energy is a single point on 35 k-points, at a smearing of 0.15 eV, with a search for lower electronic states, extrapolated to no smearing. In those the program solves a few k-points and interpolates to the rest, which isn't its default, and the search's trials take a coarser mesh. The other cells' meshes are about as dense. The other methods are such single points on r²SCAN's lowest structures, scaled to their own volume of WSi2: PBEsol (480 eV, lengths × 0.9988) and RPBE (480 eV, lengths × 1.011). Neighbours are an element's atoms up to 1.25 times as far as its nearest. A segregation energy is a form's energy less that of the guest's lowest form in the perfect crystal, so a negative one means that the interface binds it. The perfect crystal's lowest form was also relaxed in r²SCAN in a cell of 432 sites. That changes its lowest energy by -0.03 eV in r²SCAN, -0.02 eV in PBEsol and -0.02 eV in RPBE, and the segregation energies count from there. Whether the guest would dissolve or precipitate isn't tested.", "known_errors": "In our tests on 6 cases at interfaces, twice the area moved the lowest segregation energy by 0.04 eV on average (8% of the mean size, and at most 0.11 eV), and the change in the work of separation by 0.07 eV on average (8% of the mean size, and at most 0.18 eV). Harder searches on other potentials found a form over 0.05 eV lower, in the bulk or at the interface, in none of 20 random cases, and on the faces in 4 of 20. None of those tests had a compound wire or SiO2. In MoSi2 and WSi2 a defect's energy can converge slowly with the cell's size. So a weak binding's sign may differ at a lower coverage. ", "lab_check": "Too few measurements could be compared to pass or fail our segregation energies at interfaces. Against the only one, a loosely measured enthalpy at Al's interface with Al₂O₃, r²SCAN bound the guest too weakly, by 57% of the measured size.", "clean_interface": {"method": "r²SCAN", "surface_cells_of_wire_and_partner": [4, 9], "angle_between_their_shortest_lattice_vectors_deg": 0.2, "wire_strain_percent": 0, "partner_principal_strains_percent": [1.2, 0.4], "wire_thickness_A": 14.3, "partner_thickness_A": 9.5, "wire_atoms_in_a_full_layer": 12, "wire_atoms_added_at_the_interface": 6, "wires_outer_layers": [{"atoms": 6, "spacing_from_the_partners_first_layer_A": 1.13}, {"atoms": 12, "spacing_from_the_partners_first_layer_A": 3.4}], "pairs_across_the_interface": {"Si-N": {"shortest_A": 1.7, "within_2.18_A": {"pairs_per_nm2": 12.7, "mean_A": 1.81}}, "Si-Ti": {"shortest_A": 2.63, "within_3.25_A": {"pairs_per_nm2": 14.1, "mean_A": 2.88}}, "W-N": {"shortest_A": 2.03, "within_2.8_A": {"pairs_per_nm2": 8.5, "mean_A": 2.15}}, "W-Ti": {"shortest_A": 2.76, "within_3.86_A": {"pairs_per_nm2": 8.5, "mean_A": 2.94}}}, "work_of_separation_J_m2": 3.21, "parted_face": "The faces keep the interface's own arrangement or number of atoms, so they aren't both perfect.", "work_of_adhesion_against_a_perfect_face_J_m2": 2.51, "work_of_parting_one_layer_within_the_wire_J_m2": 4.5, "found_by": "learned potentials' searches over translations and the number of the wire's formula units, with the lowest forms relaxed in r²SCAN. The orientation and termination were chosen, and the interface was kept sharp."}, "in_the_perfect_crystal": [{"form": "in place of W", "r²SCAN": {"site_without_the_guest": {"neighbours": "10 Si at a mean 2.61 Å and 4 W at a mean 3.21 Å", "Voronoi_volume_A3": 13.4}, "guest_off_that_site_A": 0.89, "guest_to_neighbours_A": {"Si": [2.07, 2.45, 2.45, 2.45, 2.45]}, "guest_Voronoi_volume_A3": 14.2, "largest_move_of_the_host_A": 0.34, "guest_Bader_charge_e": -1.07}}], "at_the_interface": [{"form": "off its site, 0.4 Å from the plane, with one W site (the tightest) left empty 2.1 Å away", "such_places_per_nm2": 1.41, "r²SCAN": {"site_without_the_guest": {"neighbours": "3 N at a mean 2.15 Å, 4 Si at a mean 2.63 Å and 3 W at a mean 2.99 Å", "Voronoi_volume_A3": 12.7}, "guest_off_that_site_A": 2.13, "guest_to_neighbours_A": {"Si": [2.13], "W": [2.44], "N": [2.55, 2.66, 2.87], "Ti": [2.79]}, "guest_Voronoi_volume_A3": 16.3, "largest_move_of_the_host_A": 0.48, "guest_Bader_charge_e": -0.78, "segregation_energy_eV": -4.88}}, {"form": "off its site, 0.8 Å from the plane, with one W site left empty 1.9 Å away", "such_places_per_nm2": 1.41, "r²SCAN": {"site_without_the_guest": {"neighbours": "9 Si at a mean 2.54 Å and 2 W at a mean 3.10 Å", "Voronoi_volume_A3": 13.2}, "guest_off_that_site_A": 1.87, "guest_to_neighbours_A": {"Si": [2.19, 2.38], "N": [2.67, 2.94, 3.2]}, "guest_Voronoi_volume_A3": 19.0, "largest_move_of_the_host_A": 1.12, "guest_Bader_charge_e": -0.8, "segregation_energy_eV": -4.3}}, {"form": "in place of W, 0.4 Å from the plane", "such_places_per_nm2": 1.41, "r²SCAN": {"site_without_the_guest": {"neighbours": "3 N at a mean 2.15 Å, 5 Si at a mean 2.78 Å, 3 W at a mean 3.06 Å and 3 Ti at a mean 2.89 Å", "Voronoi_volume_A3": 12.8}, "guest_off_that_site_A": 0.95, "guest_to_neighbours_A": {"Si": [2.08], "N": [2.44, 2.78, 3.01], "W": [2.5]}, "guest_Voronoi_volume_A3": 16.3, "largest_move_of_the_host_A": 1.42, "guest_Bader_charge_e": -0.79, "segregation_energy_eV": -4.24}}], "lowest_form": {"segregation_energy_eV": {"r²SCAN": -4.88, "PBEsol": -4.21, "RPBE": -4.37}, "agreement": "The methods agree on the sign. In r²SCAN, PBEsol and RPBE the interface binds the guest. They span 0.67 eV, or 14% of the largest."}, "cohesion": {"method": "The cell is parted between its two materials by 13 Å of vacuum, with a dipole correction, and relaxed. The change in the work of separation is the guest's energy on the faces less that in its lowest form at the interface (Rice and Wang's measure), so a positive one strengthens it and a negative one embrittles it. This is ideal brittle parting, with no plasticity, and it matters only as far as the guest gathers there. r²SCAN relaxed 2 of the potential's forms on the faces. The two materials stay joined at the cell's second interface.", "lab_check": "This sort missed its lab check, of the sign of a guest's effect on adhesion. With the guest in the lowest form that counted on either face, r²SCAN (in some cases r²SCAN+rVV10) had the right sign in 12 of 13 cases where it lowers a measured adhesion, and in 6 of 11 where it raises one (3 of 11 before we found values on oxides' faces unsound, and stopped counting them). With the guest kept on the wire's face those were 9 of 13 and 9 of 11. Most of the measurements are loose, and a bare face can be far more reactive than a real one.", "doubts": ["Some of these results are doubtful; see the notes after them."], "with_the_guest_on_the_face_of_the_wire": {"form": "1.5 Å beyond the outermost plane of the face of WSi2, with one W site left empty 2.9 Å away", "r²SCAN": {"site_without_the_guest": {"neighbours": "5 Si at a mean 2.49 Å and 2 W at a mean 2.75 Å"}, "guest_off_that_site_A": 2.88, "guest_to_neighbours_A": {"W": [2.28]}, "largest_move_of_the_host_A": 1.92, "guest_Bader_charge_e": -0.56, "change_in_work_function_eV": 0.23, "segregation_energy_eV": -10.94}, "change_in_work_of_separation_eV_per_guest": {"r²SCAN": -6.06, "PBEsol": -6.07, "RPBE": -5.98}, "at_this_coverage": {"r²SCAN": {"J_m2": -1.37, "percent_of_the_clean_work": -42.7}}, "agreement": "The methods agree on the sign. In r²SCAN, PBEsol and RPBE it lowers the work of this parting, which may not be the easiest. They span 0.09 eV, or 1% of the largest."}, "with_the_guest_on_the_face_of_the_other_material": "No form there counted, so there's no value, though that parting may be the easier one.", "notes_on_the_results": {"doubts": ["A form that counts on the faces moves three or more of the host's atoms by over 0.6 Å in this narrow cell, so its energy may depend on the coverage. ", "So its faces are metastable, and the value of a guest that disturbs them is unsure by up to about 0.8 eV."]}}, "structure": {"about": "The lowest form at the interface, relaxed in r²SCAN, in Å, from the guest outwards. The interface is normal to z.", "cell": [[9.029, 0.0, 0.0], [4.46, 7.851, 0.0], [0.211, 0.855, 23.809]], "atoms": "Cl 0.00 0.00 0.00; Si 0.99 -0.70 -1.75; W -1.49 0.79 -1.76; N 1.53 0.68 1.92; N -1.81 0.65 1.84; Si -2.67 0.49 0.35; Ti -0.13 -0.32 2.77; N -0.07 -2.20 1.84; Si 0.82 2.11 -1.76; Si -1.43 -1.95 -1.72; Si 2.75 1.41 0.81; Si 0.65 -3.34 0.68; W 3.06 0.80 -1.66; W 0.82 -3.21 -1.73; N -0.09 3.28 1.82; Si 3.11 -1.92 -1.40; N 2.90 -1.99 1.86; Si -1.49 3.36 -1.62; Ti 1.28 2.30 3.03; Ti -1.66 2.44 2.75; Si -3.66 -0.62 -1.60; W -0.30 -1.20 -3.93; Ti 2.86 -0.30 2.99; Si -0.33 1.42 -3.96; N -3.16 -2.21 1.72; N 2.59 3.11 1.50; Ti -3.23 -0.33 2.91; N -0.19 1.45 4.11; Ti -1.63 -2.85 2.92; Si 1.96 0.14 -3.93; Ti 1.53 -2.81 3.03; N 1.33 -1.11 4.18; N -1.64 -1.16 4.09; N 4.19 0.73 1.76; Si -2.58 0.11 -3.91; W -4.63 -1.12 0.70; Si 3.05 3.36 -1.67; Si 1.97 -2.51 -3.91; Si -3.29 -3.82 0.78; W -3.65 -3.21 -1.65; W 1.92 2.73 -3.97; N 2.86 1.49 4.22; Si -2.57 -2.52 -3.92; N -3.19 1.48 4.12; W -2.60 2.73 -3.94; Si -0.30 -3.83 -3.94; Ti 1.34 0.58 5.36; Ti -1.64 0.59 5.29; Ti -0.14 -2.04 5.36; Ti 4.39 2.34 2.99; Si 4.18 1.41 -3.89; Si 5.32 2.09 -1.62; N -1.67 4.05 4.19; Ti -4.68 -2.89 3.00; Ti -0.19 3.22 5.37; Si 0.79 -0.54 -6.20; W -4.83 -1.20 -3.89; N -4.63 -1.14 4.21; W -1.47 0.77 -6.20; N -3.12 -3.77 4.20; Ti 2.91 -2.03 5.41; Ti -3.13 -2.04 5.41; N -0.17 -0.29 6.57; Si 0.79 2.09 -6.21; Si -1.43 -1.83 -6.20; N 5.76 3.32 1.80; Ti 2.85 3.21 5.43; W 3.05 0.77 -6.19; Ti 4.35 0.60 5.42; W 0.82 -3.14 -6.19; N 1.33 2.32 6.59; Si 3.08 -1.83 -6.18; N -1.67 2.31 6.56; N 2.86 -0.28 6.61; Si -1.49 3.39 -6.18; Si -3.73 -0.54 -6.18; N 4.31 4.07 4.17; Si -4.81 -3.81 -3.88; N -3.14 -0.29 6.59; N 1.38 -2.90 6.59; N -1.62 -2.89 6.60; Si 3.03 3.39 -6.21; W -3.69 -3.14 -6.19; Ti -0.16 1.43 7.82; Ti 1.36 -1.17 7.78; Ti -1.63 -1.17 7.83; N 4.36 2.33 6.63; Si 5.30 2.09 -6.18; Ti 2.88 1.47 7.83; Ti -3.19 1.46 7.80; W -0.33 -1.17 -8.47; Ti 5.84 3.22 5.39; N -4.62 -2.90 6.64; Si -0.36 1.43 -8.48; Si 1.91 0.13 -8.46; Si -2.58 0.14 -8.48; Ti 1.35 4.05 7.91; Ti -1.70 4.05 7.88; Si 1.92 -2.48 -8.47; W 1.89 2.76 -8.45; N 1.35 0.57 8.97; Si -2.58 -2.48 -8.44; N -1.63 0.58 9.03; W -2.62 2.75 -8.44; N -0.11 -2.02 9.04; Ti -4.64 -1.15 7.96; Si -0.30 -3.78 -8.48; N -0.17 3.06 8.86; N 2.77 -1.99 8.86; Si 4.14 1.43 -8.46; N -3.04 -1.99 8.92; W -4.85 -1.18 -8.44; Ti 4.34 4.04 7.82; N 2.84 3.22 8.90; N 4.39 0.55 8.88; Si -4.82 -3.78 -8.45; W -0.13 -0.27 10.53; W -1.49 0.79 -10.74; Si 2.06 0.99 10.64; Si -0.14 2.51 10.60; Si 0.75 -0.52 -10.87; Si 0.77 2.09 -10.73; Si 2.30 -1.67 10.60; Si -2.38 1.00 10.69; Si -1.45 -1.80 -10.81; Si -0.13 -2.87 10.69; Si -2.51 -1.66 10.66; W 3.01 0.80 -10.66; N 5.90 3.21 8.89; W 0.79 -3.12 -10.74; Si 3.03 -1.79 -10.73; Si -1.52 3.41 -10.66; Si -3.73 -0.52 -10.72; Si 3.00 3.43 -10.72; W 2.15 3.60 10.92; W -3.70 -3.11 -10.67; W -2.48 3.60 10.89; W -4.66 -0.21 10.94; Si 4.36 2.33 11.05; Si 5.29 2.12 -10.68; Si -4.66 -2.92 11.09"}, "run_times": ["relaxations with the learned potential PET-MAD, which propose the guest's sites, 3 runs (81 to 141 atoms): 68 to 494 s each on 16 vCPUs (AMD EPYC, Intel Xeon).", "r²SCAN relaxation, 16 runs (81 to 141 atoms): 34 to 1,874 s each on 8 vCPUs (AMD EPYC, AMD EPYC 9755, Intel Xeon).", "r²SCAN single point, with a search for lower electronic states, in the DFT code, 4 runs (81 atoms): 243 to 464 s each on 8 vCPUs (AMD EPYC, Intel Xeon).", "PBEsol stresses of the perfect crystal, for its lattice, in the DFT code (3 atoms): 22 s on 16 vCPUs (AMD EPYC).", "PBEsol single point, with a search for lower electronic states, in the DFT code, 4 runs (81 atoms): 107 to 461 s each on 8 vCPUs (AMD EPYC, Intel Xeon).", "RPBE stresses of the perfect crystal, for its lattice, in the DFT code (3 atoms): 25 s on 16 vCPUs (AMD EPYC).", "RPBE single point, with a search for lower electronic states, in the DFT code, 4 runs (81 atoms): 99 to 339 s each on 8 vCPUs (AMD EPYC, Intel Xeon).", "r²SCAN single point, with a search for lower electronic states, in the DFT code, 6 runs (141 atoms): 541 to 1,525 s each on 16 vCPUs (AMD EPYC, AMD EPYC 9755, Intel Xeon).", "PBEsol single point, with a search for lower electronic states, in the DFT code (141 atoms): 286 s on 16 vCPUs (Intel Xeon).", "PBEsol single point, with a search for lower electronic states, in the DFT code, 2 runs (141 atoms): 27 to 34 s each on one H200.", "RPBE single point, with a search for lower electronic states, in the DFT code (141 atoms): 367 s on 16 vCPUs (Intel Xeon 6975P-C).", "RPBE single point, with a search for lower electronic states, in the DFT code, 2 runs (141 atoms): 31 to 38 s each on one H200.", "r²SCAN single point, with a search for lower electronic states, in the DFT code (141 atoms): 55 s on one H200.", "PBEsol single point, with a search for lower electronic states, in the DFT code, 4 runs (141 to 432 atoms): 23 to 32 s each on one H100.", "RPBE single point, with a search for lower electronic states, in the DFT code, 4 runs (141 to 432 atoms): 25 to 35 s each on one H100.", "r²SCAN relaxation (432 atoms): 16 s on one H100.", "r²SCAN single point, with a search for lower electronic states, in the DFT code, 2 runs (432 atoms): 55 to 77 s each on one H100."]}